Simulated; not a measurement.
{"formula": "La6Ti3O5Se9", "space_group": "C2/m", "property": "Bader charges", "method": {"name": "r²SCAN, with Bader's analysis of the density", "program": "our DFT code", "known_error": "In our tests on over 100 crystals, our DFT code's and VASP's mean charges of an element differed by 0.01 e in the median, and by about 0.3 e at most, in perchlorates, where our DFT code's match a calculation with all the electrons."}, "notes": ["Sites are numbered by element in the order of the structure's list, and are given only where an element's atoms differ by 0.05 e or more.", "A Bader charge is not an oxidation state: in a salt it's usually smaller, and in an alloy it also counts how the atoms share the space.", "Our own script averages the atoms' charges, and gives any maximum of the density on a bond between two like atoms of a non-metal or metalloid to those atoms.", "Electrons between the atoms, as in an electride, count as an atom's unless the density has a maximum there.", "The remaining notes are on the crystal's structure and ground state.", "Without a U, r²SCAN can turn an insulating sulfide or selenide with moments into a metal, as r²SCAN did GaV₄S₈ in our tests, though most such metals had no gap in HSE06 either.", "r²SCAN can give a metal moments that are too large, or that the real one lacks, and can choose the wrong order."], "values": {"mean_charges_e": {"La": 1.97, "Ti": 1.82, "O": -1.31, "Se": -1.19}, "charges_of_unlike_sites_e": {"La1": 2.0, "La2": 1.87, "La3": 2.03, "La4": 2.09, "La5": 1.8, "La6": 2.02, "Ti1": 1.77, "Ti2": 1.84, "Ti3": 1.86, "Ti4": 1.8, "O1": -1.34, "O2": -1.23, "O3": -1.35, "O4": -1.33, "O5": -1.33, "Se1": -1.17, "Se2": -1.22, "Se3": -1.22, "Se4": -1.19, "Se5": -1.22, "Se6": -1.1, "Se7": -1.1, "Se8": -1.25, "Se9": -1.23}, "mean_basin_volumes_Å3": {"La": 20.1, "Ti": 9.7, "O": 13.1, "Se": 30.4}}, "structure": {"cell": {"a": 44.347, "b": 3.981, "c": 11.156, "beta": 96.85}, "sites": [["La", "4i", 0.0371, 0, 0.7451], ["La", "4i", 0.1375, 0, 0.6555], ["La", "4i", 0.2883, 0, 0.9937], ["La", "4i", 0.289, 0, 0.541], ["La", "4i", 0.3879, 0, 0.9831], ["La", "4i", 0.4597, 0, 0.7478], ["Ti", "2a", 0, 0, 0], ["Ti", "2d", 0, 0.5, 0.5], ["Ti", "4i", 0.1423, 0, 0.3465], ["Ti", "4i", 0.2307, 0, 0.7402], ["O", "4i", 0.0126, 0, 0.1723], ["O", "4i", 0.1726, 0, 0.4666], ["O", "4i", 0.2324, 0, 0.9176], ["O", "4i", 0.2346, 0, 0.5705], ["O", "4i", 0.4887, 0, 0.3293], ["Se", "4i", 0.0401, 0, 0.4737], ["Se", "4i", 0.0909, 0, 0.1893], ["Se", "4i", 0.1559, 0, 0.9411], ["Se", "4i", 0.2283, 0, 0.2353], ["Se", "4i", 0.3099, 0, 0.2828], ["Se", "4i", 0.3368, 0, 0.7725], ["Se", "4i", 0.3858, 0, 0.5469], ["Se", "4i", 0.4071, 0, 0.2504], ["Se", "4i", 0.4602, 0, 0.0289]], "relaxed_in": "r²SCAN", "starting_structure": "a calculated one from the Materials Project"}, "ground_state": {"method": "r²SCAN", "program": "our DFT code", "energy_above_hull_meV_per_atom": 9, "magnetic_order": "ferrimagnetic", "kind_of_order_is_decided_in_this_method": false}, "notes_on_the_results": {"notes": ["The remaining notes are on the crystal's structure and ground state.", "The magnetic order is undecided, since a search that included doubled cells couldn't be completed, and an order in one may lie lower. Within the cell too, the lowest states are too close to rank with confidence."]}, "run_times": {"this_property": ["Our DFT code, r²SCAN single point with Bader charges (46 atoms, 160 k-points, spin-polarised): 34 min on 16 vCPUs (AMD EPYC)."]}}